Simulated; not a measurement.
{"formula": "Ca2RhAg", "space_group": "P4/mmm", "property": "Bader charges", "method": {"name": "r²SCAN, with Bader's analysis of the density", "program": "our DFT code", "known_error": "In our tests on over 100 crystals, our DFT code's and VASP's mean charges of an element differed by 0.01 e in the median, and by about 0.3 e at most, in perchlorates, where our DFT code's match a calculation with all the electrons."}, "notes": ["A Bader charge is not an oxidation state: in a salt it's usually smaller, and in an alloy it also counts how the atoms share the space.", "Our own script averages the atoms' charges, and gives any maximum of the density on a bond between two like atoms of a non-metal or metalloid to those atoms.", "Electrons between the atoms, as in an electride, count as an atom's unless the density has a maximum there."], "caution": "The crystal's structure or ground state is in some doubt; see the notes after the results.", "values": {"mean_charges_e": {"Ca": 1.3, "Rh": -1.55, "Ag": -1.06}, "mean_basin_volumes_Å3": {"Ca": 13.7, "Rh": 31.5, "Ag": 28.9}}, "structure": {"cell": {"a": 5.041, "c": 3.455}, "sites": [["Ca", "2e", 0, 0.5, 0.5], ["Rh", "1a", 0, 0, 0], ["Ag", "1c", 0.5, 0.5, 0]], "relaxed_in": "r²SCAN", "starting_structure": "a calculated one from the Alexandria database"}, "ground_state": {"method": "r²SCAN", "program": "our DFT code", "energy_above_hull_meV_per_atom": 73, "magnetic_order": "none"}, "notes_on_the_results": {"notes": ["The remaining notes are on the crystal's structure and ground state.", "Another structure of this formula, one from Alexandria in space group P4/mmm too but with its atoms arranged differently, lies 49 meV per atom below the crystal."]}, "run_times": {"this_property": ["Our DFT code, r²SCAN single point with Bader charges (4 atoms, 2,420 k-points): 29 s on 4 vCPUs (Intel Xeon)."]}}